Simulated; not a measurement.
{"series": "On the (110) face of a rutile difluoride, AlCl₂(CH₃) hands one Cl to a metal atom, and leaves with one of the surface's halogen atoms", "what_changes": "the compound", "about": "These values are gathered from the members' own records, and the series may have further members that aren't given here. A pair of members is compared in the methods that have both. The methods disagree on it if two put it in opposite orders, each by more than any stated margin, and it's otherwise too close to tell if one is within that margin. Signs are counted likewise. A percentage is null where the mean size is within the margin. Agreement between methods doesn't show that they're right.", "quantities": [{"quantity": "the largest rise on the whole way from the reactants to the products, any desorption included, in eV", "methods_and_checks": ["A model of a step in thermal atomic layer etching. Materials and reagents are varied systematically, so this pair needn't be a known or workable etch. A star marks what is bound to the surface. Each gas is the one written molecule, though some would condense or form dimers, as those of Al and Ga do strongly. Plane-wave PAW DFT on slabs in the DFT code, with no zero-point terms. A learned potential proposed the structures, r²SCAN+rVV10 converged them, and any other method is a single point on those. This sort missed our check against the temperatures at which chlorosilanes begin to exchange Cl for F on fluoride powders, which tests only an order. Over 14 cases, the path's highest point over the free reagent in r²SCAN+rVV10 put 16 of 22 like pairs (73%) in the measured order, where the mark was 75% and chance gives 50%. No other reagent or sort of surface was tested. Si(CH₃)₄, which doesn't react, lay above SiCl₄ on 5 of the 5 fluorides that have both values, where the mark was 5 of 6. No single step's measured barrier was found. RPBE has no dispersion term, so can put a state that dispersion binds, as it does a large adsorbed molecule, far too high. The methods' agreement is therefore also counted without it. A search with twice the effort and another seed led DFT to a highest saddle or a product over 0.1 eV lower in 8 of 28 repeated cases (by up to 1.19 eV), and to another sort of outcome in 3. On bare oxides alone, it found a lower one in 4 of 7. "], "members": [{"member": "MgF₂", "note": "F* + AlCl₂(CH₃) → Cl* + AlFCl(CH₃). Al goes to a bridging F that isn't bonded to that Mg atom. Once the gas had left, the ligand moved to another atom. The path was followed only to where the leaving halogen is still bonded to the surface, so a saddle may follow, and the rise may be larger. In r²SCAN+rVV10 it is the leaving molecule's desorption (with any later settling of the surface), after the exchange, from the most strongly bound state that a separate search found, into which no path was calculated. Along the path alone it's 2.45 eV. No saddle was found on its path. Its own record lists a doubt.", "r²SCAN+rVV10": 2.59, "HSE06-D3(BJ)": 2.5, "rev-vdW-DF2": 2.19, "RPBE": 1.24, "ωB97M-V": 2.51}, {"member": "ZnF₂", "note": "F* + AlCl₂(CH₃) → Cl* + AlFCl(CH₃). Al goes to a bridging F that isn't bonded to that Zn atom. In r²SCAN+rVV10 it is the leaving molecule's desorption (with any later settling of the surface), after the exchange, from the most strongly bound state that a separate search found, into which no path was calculated. Along the path alone it's 2.28 eV. No saddle was found on its path.", "r²SCAN+rVV10": 2.89, "HSE06-D3(BJ)": 2.69, "rev-vdW-DF2": 2.33, "RPBE": 1.19, "ωB97M-V": 2.76}], "agreement": {"margin": 0.03, "all methods but RPBE": {"on_each_member's_sign": {"agree": 2, "disagree": 0}, "on_each_pair's_order": {"agree": 1, "disagree": 0}}, "all methods": {"on_each_member's_sign": {"agree": 2, "disagree": 0}, "on_each_pair's_order": {"agree": 0, "disagree": 1}}, "HSE06-D3(BJ) against r²SCAN+rVV10": {"on_each_member's_sign": {"agree": 2, "disagree": 0}, "on_each_pair's_order": {"agree": 1, "disagree": 0}, "mean_difference": -0.145, "mean_absolute_difference_as_percent_of_the_mean_size": 5.3, "mean_absolute_difference_in_changes_between_members_as_percent_of_their_mean_size": 36.7}, "rev-vdW-DF2 against r²SCAN+rVV10": {"on_each_member's_sign": {"agree": 2, "disagree": 0}, "on_each_pair's_order": {"agree": 1, "disagree": 0}, "mean_difference": -0.48, "mean_absolute_difference_as_percent_of_the_mean_size": 17.5, "mean_absolute_difference_in_changes_between_members_as_percent_of_their_mean_size": 53.3}, "ωB97M-V against r²SCAN+rVV10": {"on_each_member's_sign": {"agree": 2, "disagree": 0}, "on_each_pair's_order": {"agree": 1, "disagree": 0}, "mean_difference": -0.105, "mean_absolute_difference_as_percent_of_the_mean_size": 3.8, "mean_absolute_difference_in_changes_between_members_as_percent_of_their_mean_size": 16.7}, "RPBE against r²SCAN+rVV10": {"on_each_member's_sign": {"agree": 2, "disagree": 0}, "on_each_pair's_order": {"agree": 0, "disagree": 1}, "mean_difference": -1.52, "mean_absolute_difference_as_percent_of_the_mean_size": 55.7, "mean_absolute_difference_in_changes_between_members_as_percent_of_their_mean_size": 116.7}}}, {"quantity": "the adsorption energy, in eV", "methods_and_checks": ["A model of a step in thermal atomic layer etching. Materials and reagents are varied systematically, so this pair needn't be a known or workable etch. A star marks what is bound to the surface. Each gas is the one written molecule, though some would condense or form dimers, as those of Al and Ga do strongly. Plane-wave PAW DFT on slabs in the DFT code, with no zero-point terms. A learned potential proposed the structures, r²SCAN+rVV10 converged them, and any other method is a single point on those. This sort missed our check against the temperatures at which chlorosilanes begin to exchange Cl for F on fluoride powders, which tests only an order. Over 14 cases, the path's highest point over the free reagent in r²SCAN+rVV10 put 16 of 22 like pairs (73%) in the measured order, where the mark was 75% and chance gives 50%. No other reagent or sort of surface was tested. Si(CH₃)₄, which doesn't react, lay above SiCl₄ on 5 of the 5 fluorides that have both values, where the mark was 5 of 6. No single step's measured barrier was found. RPBE has no dispersion term, so can put a state that dispersion binds, as it does a large adsorbed molecule, far too high. The methods' agreement is therefore also counted without it. A search with twice the effort and another seed led DFT to a highest saddle or a product over 0.1 eV lower in 8 of 28 repeated cases (by up to 1.19 eV), and to another sort of outcome in 3. On bare oxides alone, it found a lower one in 4 of 7. "], "members": [{"member": "MgF₂", "note": "F* + AlCl₂(CH₃) → Cl* + AlFCl(CH₃). The gas is bound as an adduct, by its Al to the surface's F. Once the gas had left, the ligand moved to another atom. Its own record lists a doubt.", "r²SCAN+rVV10": -2.34, "HSE06-D3(BJ)": -2.31, "rev-vdW-DF2": -1.93, "RPBE": -0.8, "ωB97M-V": -2.3}, {"member": "ZnF₂", "note": "F* + AlCl₂(CH₃) → Cl* + AlFCl(CH₃). The gas is bound as an adduct, by its Al to the surface's F.", "r²SCAN+rVV10": -2.77, "HSE06-D3(BJ)": -2.59, "rev-vdW-DF2": -2.32, "RPBE": -1.0, "ωB97M-V": -2.69}], "agreement": {"margin": 0.03, "all methods but RPBE": {"on_each_member's_sign": {"agree": 2, "disagree": 0}, "on_each_pair's_order": {"agree": 1, "disagree": 0}}, "all methods": {"on_each_member's_sign": {"agree": 2, "disagree": 0}, "on_each_pair's_order": {"agree": 1, "disagree": 0}}, "HSE06-D3(BJ) against r²SCAN+rVV10": {"on_each_member's_sign": {"agree": 2, "disagree": 0}, "on_each_pair's_order": {"agree": 1, "disagree": 0}, "mean_difference": 0.105, "mean_absolute_difference_as_percent_of_the_mean_size": 4.1, "mean_absolute_difference_in_changes_between_members_as_percent_of_their_mean_size": 34.9}, "rev-vdW-DF2 against r²SCAN+rVV10": {"on_each_member's_sign": {"agree": 2, "disagree": 0}, "on_each_pair's_order": {"agree": 1, "disagree": 0}, "mean_difference": 0.43, "mean_absolute_difference_as_percent_of_the_mean_size": 16.8, "mean_absolute_difference_in_changes_between_members_as_percent_of_their_mean_size": 9.3}, "ωB97M-V against r²SCAN+rVV10": {"on_each_member's_sign": {"agree": 2, "disagree": 0}, "on_each_pair's_order": {"agree": 1, "disagree": 0}, "mean_difference": 0.06, "mean_absolute_difference_as_percent_of_the_mean_size": 2.3, "mean_absolute_difference_in_changes_between_members_as_percent_of_their_mean_size": 9.3}, "RPBE against r²SCAN+rVV10": {"on_each_member's_sign": {"agree": 2, "disagree": 0}, "on_each_pair's_order": {"agree": 1, "disagree": 0}, "mean_difference": 1.65, "mean_absolute_difference_as_percent_of_the_mean_size": 64.8, "mean_absolute_difference_in_changes_between_members_as_percent_of_their_mean_size": 53.5}}}, {"quantity": "the reaction energy, in eV", "methods_and_checks": ["A model of a step in thermal atomic layer etching. Materials and reagents are varied systematically, so this pair needn't be a known or workable etch. A star marks what is bound to the surface. Each gas is the one written molecule, though some would condense or form dimers, as those of Al and Ga do strongly. Plane-wave PAW DFT on slabs in the DFT code, with no zero-point terms. A learned potential proposed the structures, r²SCAN+rVV10 converged them, and any other method is a single point on those. This sort missed our check against the temperatures at which chlorosilanes begin to exchange Cl for F on fluoride powders, which tests only an order. Over 14 cases, the path's highest point over the free reagent in r²SCAN+rVV10 put 16 of 22 like pairs (73%) in the measured order, where the mark was 75% and chance gives 50%. No other reagent or sort of surface was tested. Si(CH₃)₄, which doesn't react, lay above SiCl₄ on 5 of the 5 fluorides that have both values, where the mark was 5 of 6. No single step's measured barrier was found. RPBE has no dispersion term, so can put a state that dispersion binds, as it does a large adsorbed molecule, far too high. The methods' agreement is therefore also counted without it. A search with twice the effort and another seed led DFT to a highest saddle or a product over 0.1 eV lower in 8 of 28 repeated cases (by up to 1.19 eV), and to another sort of outcome in 3. On bare oxides alone, it found a lower one in 4 of 7. "], "members": [{"member": "MgF₂", "note": "F* + AlCl₂(CH₃) → Cl* + AlFCl(CH₃). Once the gas had left, the ligand moved to another atom. A first search with the ligand held on the reacting atom put it 0.5 eV higher in r²SCAN+rVV10. Its own record lists a doubt.", "r²SCAN+rVV10": 0.11, "HSE06-D3(BJ)": 0.06, "rev-vdW-DF2": 0.16, "RPBE": 0.3, "ωB97M-V": 0.08}, {"member": "ZnF₂", "note": "F* + AlCl₂(CH₃) → Cl* + AlFCl(CH₃).", "r²SCAN+rVV10": -0.49, "HSE06-D3(BJ)": -0.46, "rev-vdW-DF2": -0.55, "RPBE": -0.31, "ωB97M-V": -0.53}], "agreement": {"margin": 0.03, "all methods but RPBE": {"on_each_member's_sign": {"agree": 2, "disagree": 0}, "on_each_pair's_order": {"agree": 1, "disagree": 0}}, "all methods": {"on_each_member's_sign": {"agree": 2, "disagree": 0}, "on_each_pair's_order": {"agree": 1, "disagree": 0}}, "HSE06-D3(BJ) against r²SCAN+rVV10": {"on_each_member's_sign": {"agree": 2, "disagree": 0}, "on_each_pair's_order": {"agree": 1, "disagree": 0}, "mean_difference": -0.01, "mean_absolute_difference_as_percent_of_the_mean_size": 13.3, "mean_absolute_difference_in_changes_between_members_as_percent_of_their_mean_size": 13.3}, "rev-vdW-DF2 against r²SCAN+rVV10": {"on_each_member's_sign": {"agree": 2, "disagree": 0}, "on_each_pair's_order": {"agree": 1, "disagree": 0}, "mean_difference": -0.005, "mean_absolute_difference_as_percent_of_the_mean_size": 18.3, "mean_absolute_difference_in_changes_between_members_as_percent_of_their_mean_size": 18.3}, "ωB97M-V against r²SCAN+rVV10": {"on_each_member's_sign": {"agree": 2, "disagree": 0}, "on_each_pair's_order": {"agree": 1, "disagree": 0}, "mean_difference": -0.035, "mean_absolute_difference_as_percent_of_the_mean_size": 11.7, "mean_absolute_difference_in_changes_between_members_as_percent_of_their_mean_size": 1.7}, "RPBE against r²SCAN+rVV10": {"on_each_member's_sign": {"agree": 2, "disagree": 0}, "on_each_pair's_order": {"agree": 1, "disagree": 0}, "mean_difference": 0.185, "mean_absolute_difference_as_percent_of_the_mean_size": 61.7, "mean_absolute_difference_in_changes_between_members_as_percent_of_their_mean_size": 1.7}}}]}